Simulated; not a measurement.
{"formula": "CaCo3(P2O7)2", "space_group": "P2_1/c", "property": "electronic permittivity and Born charges", "method": {"name": "HSE06 perturbation theory, with the ions held, on the structure from r²SCAN+U (U = 2.3 eV on Co), in its magnetic order", "program": "dft", "known_error": "In our tests of HSE06 on 15 magnetic insulators, beside four in which it gave no value or didn't finish, the electronic permittivity was typically 6% from the measured one, and no crystal's mean error was much over 10%, except in two compounds of Eu, whose values were 20 and 51% too high."}, "notes": ["The indices and the reflectance, at normal incidence, hold well below the gap and above the vibrations, and the polarisability is by Clausius and Mossotti's relation. A single permittivity is a mean over directions, and the single index and the reflectance follow from the mean electronic permittivity. The principal indices are listed lowest first, and the birefringence is their spread.", "Tensors have x along a and y in the plane of a and b, and a Born tensor is that of the atom at its site's listed position, with a row for each direction of the field. An element's sites are numbered in the structure's order.", "The structure's stability wasn't tested in HSE06.", "The remaining notes are on the crystal's structure and ground state.", "In our tests on oxides, the gap in r²SCAN with a U missed measured ones by 0.5 eV on average, and was about as often too wide as too narrow.", "r²SCAN+U can choose the wrong magnetic order, or give one to a crystal that really has none."], "values": {"electronic_permittivity": 2.91, "refractive_index": 1.71, "principal_refractive_indices": [1.695, 1.7, 1.72], "birefringence": 0.025, "reflectance_below_the_gap": 0.068, "electronic_polarisability_Å3_per_formula_unit": 23.0, "electronic_permittivity_tensor": [[2.9, 0, -0.02], [0, 2.87, 0], [-0.02, 0, 2.95]], "born_charges_e": [{"site": "Ca", "mean": 2.59, "tensor": [[2.63, 0.03, -0.13], [-0.14, 2.59, -0.09], [0.04, -0.04, 2.54]]}, {"site": "Co1", "mean": 2.28, "tensor": [[2.23, 0, -0.14], [0.32, 2.26, -0.08], [-0.16, 0.15, 2.34]]}, {"site": "Co2", "mean": 2.37, "tensor": [[2.48, 0.09, 0.19], [0.03, 2.3, 0.04], [0.06, 0.12, 2.33]]}, {"site": "P1", "mean": 3.55, "tensor": [[3.63, -0.25, -0.08], [0.27, 3.31, 0.13], [0.16, 0.02, 3.71]]}, {"site": "P2", "mean": 3.71, "tensor": [[3.43, -0.04, -0.15], [0.24, 3.72, -0.05], [-0.26, -0.03, 3.99]]}, {"site": "O1", "mean": -1.65, "tensor": [[-2.19, 0.43, -0.21], [0.34, -1.22, 0.21], [-0.32, 0.26, -1.53]]}, {"site": "O2", "mean": -1.63, "tensor": [[-1.54, -0.03, 0.35], [-0.25, -1.62, 0.46], [0.43, 0.44, -1.74]]}, {"site": "O3", "mean": -1.83, "tensor": [[-2.27, -1.06, 0.05], [-1.01, -2.11, 0.09], [0.02, 0.11, -1.1]]}, {"site": "O4", "mean": -1.79, "tensor": [[-1.49, 0.01, -0.29], [-0.14, -1.51, -0.42], [-0.46, -0.31, -2.37]]}, {"site": "O5", "mean": -1.72, "tensor": [[-1.51, 0.09, 0.1], [0.07, -2.09, -0.71], [0.08, -0.6, -1.55]]}, {"site": "O6", "mean": -1.7, "tensor": [[-1.87, 0.26, 0.45], [0.12, -1.71, -0.43], [0.49, -0.49, -1.53]]}, {"site": "O7", "mean": -1.75, "tensor": [[-1.1, -0.17, -0.27], [-0.22, -1.49, -0.11], [-0.13, 0.08, -2.65]]}]}, "structure": {"cell": {"a": 7.375, "b": 7.649, "c": 9.469, "beta": 111.85}, "sites": [["Ca", "2a", 0, 0, 0], ["Co", "2b", 0.5, 0, 0], ["Co", "4e", 0.3128, 0.1275, 0.4743], ["P", "4e", 0.0969, 0.0655, 0.7041], ["P", "4e", 0.3796, 0.7044, 0.1917], ["O", "4e", 0.1074, 0.5238, 0.804], ["O", "4e", 0.1194, 0.1925, 0.5893], ["O", "4e", 0.1743, 0.6219, 0.1759], ["O", "4e", 0.2236, 0.118, 0.8692], ["O", "4e", 0.3289, 0.6226, 0.6078], ["O", "4e", 0.4711, 0.5789, 0.1128], ["O", "4e", 0.4912, 0.713, 0.3629]], "relaxed_in": "r²SCAN+U (U = 2.3 eV on Co)", "starting_structure": "a calculated one from the Materials Project"}, "ground_state": {"method": "r²SCAN+U", "program": "dft", "energy_above_hull_meV_per_atom": 0, "magnetic_order": "antiferromagnetic"}, "run_times": {"this_property": ["HSE06 single point (44 atoms, 6 k-points, spin-polarised): 16 min on 16 vCPUs (AMD EPYC).", "HSE06 DFPT permittivity and Born charges with their ground state (44 atoms, 6 k-points, spin-polarised): 45 min on 32 vCPUs (AMD EPYC).", "Together these used 29 vCPU-hours."]}}